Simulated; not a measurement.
{"formula": "AlAsSe3", "space_group": "C2/m", "property": "effective masses", "method": {"name": "r²SCAN+rVV10 without spin–orbit coupling or phonons, as the bare bands' conductivity masses, averaged over each edge's carriers at 300 K", "program": "The DFT code and BoltzTraP2 26.3.1", "known_error": "In our tests against HSE06 with spin–orbit coupling, r²SCAN's mean masses were 8% off for the electrons of 12 semiconductors and 13% off for the holes of nine, which were mostly too light."}, "notes": ["A carrier's mass is the harmonic mean over directions.", "The distance to the next band is the least at one k-point, among the states within 0.1 eV of the edge.", "Values are capped at 50 mₑ. A heavier mass is only rough, and the interpolation's noise can make it far too light.", "Coordinates of k are in the reciprocal axes of the conventional cell."], "caution": "The crystal's structure or ground state is in some doubt; see the notes after the results.", "values": {"electron_mass_mₑ": 0.29, "electron_masses_by_direction_mₑ": {"along b": 0.13, "at 7° from the normal to the bc plane": 0.41, "at 7° from c": 4.0}, "electron_density_of_states_mass_mₑ": 0.65, "effective_density_of_conduction_states_at_300_K_per_cm3": 1.3e+19, "conduction_bottom_at": "zone-boundary point k = (1, 0, −0.5)", "distance_to_the_next_conduction_band_eV": 0.44, "hole_mass_mₑ": 0.66, "hole_masses_by_direction_mₑ": {"along b": 0.22, "at 15° from a": 49, "at 15° from the normal to the ab plane": "over 50"}, "hole_density_of_states_mass_mₑ": 4.1, "effective_density_of_valence_states_at_300_K_per_cm3": 2.1e+20, "valence_top_at": "zone-boundary point k = (1, 0, −0.5)", "distance_to_the_next_valence_band_eV": 0.09}, "structure": {"cell": {"a": 17.169, "b": 3.52, "c": 10.096, "beta": 119.74}, "sites": [["Al", "4i", 0.1634, 0, 0.4056], ["As", "4i", 0.4473, 0, 0.2508], ["Se", "4i", 0.1409, 0, 0.9237], ["Se", "4i", 0.3017, 0, 0.3954], ["Se", "4i", 0.4249, 0, 0.7931]], "relaxed_in": "r²SCAN+rVV10", "starting_structure": "a calculated one from the Alexandria database"}, "ground_state": {"method": "r²SCAN+rVV10", "program": "dft", "energy_above_hull_meV_per_atom": 82, "magnetic_order": "none"}, "notes_on_the_results": {"notes": ["Holes, whose edge lies at the zone-boundary point k = (1, 0, −0.5): 0.22 mₑ along b, 49.0 at 15° from a and over 140 at 15° from the normal to the ab plane, with a harmonic mean of 0.66. Their density-of-states mass, with all bands and valleys, is 4.11 mₑ. At the edge's own wavevector, the next band lies 0.13 eV lower. Among the states within 0.1 eV of the edge, that vertical distance falls to about 0.09 eV.", "The remaining notes are on the crystal's structure and ground state.", "At its size, the gap in r²SCAN+rVV10 is typically 20 to 40% too narrow, by our tests, and can be under half the real one."]}, "run_times": {"this_property": ["r²SCAN+rVV10 single point with band energies, 6 runs (10 atoms, 40 k-points): from 8 s (bands at 60 k-points) to 15 s (bands at 320 k-points) on 16 vCPUs (AMD EPYC), summing to 68 s.", "r²SCAN+rVV10 single point with band energies (10 atoms, 40 k-points, bands at 1 k-point): 8 s on 4 vCPUs (AMD EPYC).", "BoltzTraP2, band interpolation and Boltzmann transport (10 atoms, 6 bands, 699 irreducible k-points): 25 s on 4 vCPUs (Intel Xeon).", "Together these used 20 vCPU-minutes."]}}